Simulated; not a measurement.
{"formula": "La6RuIr2Au", "space_group": "R3", "property": "electric field gradients and quadrupole couplings", "method": {"name": "r²SCAN", "program": "dft", "known_error": "These runs use's own PAW data, which differ from the ground state's."}, "notes": ["The gradients are for atoms at rest. Vzz is the tensor's principal value of largest size. A coupling is the size of eQVzz/h, for the isotope's tabulated quadrupole moment Q (Stone, IAEA, INDC(NDS)-0833, 2021). A site's number counts its element's sites in the structure's order.", "Spin–orbit coupling is left out, which can move the gradients at and beside Ir and Au. In our tests it moved some heavy elements' by next to nothing, and Bi's in Bi₂Se₃ by over half."], "caution": "Some of these results are doubtful; see the notes after them.", "structure": {"cell": {"a": 7.287, "c": 20.135}, "sites": [["La", "9b", 0.0021, 0.3456, 0], ["La", "9b", 0.005, 0.6447, 0.1737], ["Ru", "3a", 0, 0, 0.5876], ["Ir", "3a", 0, 0, 0.418], ["Ir", "3a", 0, 0, 0.9239], ["Au", "3a", 0, 0, 0.0892]], "relaxed_in": "r²SCAN", "starting_structure": "a calculated one from the Alexandria database"}, "values": {"sites": {"La1": {"Vzz_1e21_V_per_m2": 6.95, "asymmetry": 0.52, "isotope": "139La", "quadrupole_coupling_size_MHz": 34.6, "highest_NQR_line_MHz": 7.21}, "La2": {"Vzz_1e21_V_per_m2": -8.13, "asymmetry": 0.93, "isotope": "139La", "quadrupole_coupling_size_MHz": 40.5, "highest_NQR_line_MHz": 7.86}, "Ru": {"Vzz_1e21_V_per_m2": -3.4, "asymmetry": 0.0, "isotope": "101Ru", "quadrupole_coupling_size_MHz": 37.8, "highest_NQR_line_MHz": 11.3}, "Ir1": {"Vzz_1e21_V_per_m2": -5.06, "asymmetry": 0.0, "isotope": "191Ir", "quadrupole_coupling_size_MHz": 99.7, "highest_NQR_line_MHz": 49.9}, "Ir2": {"Vzz_1e21_V_per_m2": -10.0, "asymmetry": 0.0, "isotope": "191Ir", "quadrupole_coupling_size_MHz": 197, "highest_NQR_line_MHz": 98.7}, "Au": {"Vzz_1e21_V_per_m2": -12.2, "asymmetry": 0.0, "Vzz_axis": "along c (towards a neighbouring Ir)", "isotope": "197Au", "quadrupole_coupling_size_MHz": 161, "highest_NQR_line_MHz": 80.5}}}, "ground_state": {"method": "r²SCAN", "program": "dft", "energy_above_hull_meV_per_atom": 67, "magnetic_order": "none"}, "notes_on_the_results": {"notes": ["By Löwdin's projections in the DFT code, Au's d orbitals hold 9.60 electrons, and dxy + dx²−y² − (dxz + dyz)/2 − dz² is 0.00, with z along the axis of Vzz. These counts move charge from anions to cations, so they compare only between sites with like neighbours, and to about 0.03 electron. A positive imbalance makes Vzz more positive, but uneven p orbitals, which aren't counted, often outweigh it.", "The gradient at Au is less sure than the known error says. Those of linear gold(I) were 11 to 38% too small, and those of square-planar gold(III) up to 1.9 mm/s off, most of all where the measured one is near zero.", "The gradient at Ir1 and Ir2 is less sure than the known error says.", "At La1, La2, Ru, Ir1 and Ir2, a coarser mesh of k-points may change the gradient by up to a quarter, or by 0.04 × 10²¹ V/m² where it is small.", "Where the asymmetry is near 1, Vzz's sign and axis say little."]}, "run_times": {"this_property": ["r²SCAN single point with electric field gradients (10 atoms, 11×11×11 k-mesh): 1.9 min on 16 vCPUs (Intel Xeon).", "r²SCAN single point with electric field gradients on a coarser k-mesh as a check (10 atoms, 9×9×9 k-mesh): 5.2 min on 4 vCPUs (Intel Xeon).", "r²SCAN single point (10 atoms, 324 k-points): 24 s on 16 vCPUs (AMD EPYC).", "Together these used 57 vCPU-minutes."]}}